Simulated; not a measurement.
{"formula": "Y3IrSi3", "space_group": "C2/m", "property": "plasma frequency and Fermi velocity", "method": {"name": "r²SCAN", "program": "The DFT code and BoltzTraP2 26.3.1", "known_error": "In our tests on 28 metals, its plasma frequencies missed the measured ones by 13% in the median and were mostly too high, most of all in the magnets Fe and FeSn, at 1.7 and 2.6 times the measured."}, "notes": ["BoltzTraP2 interpolated the bands from 614 irreducible k-points. The sums over the Fermi surface are at 300 K, without spin–orbit coupling. The plasma frequency is Drude's, unscreened. All electrons are taken to have one mean free path λ, which isn't calculated. Correlations that make electrons heavier are left out."], "structure": {"cell": {"a": 10.598, "b": 4.226, "c": 13.539, "beta": 111.13}, "sites": [["Y", "4i", 0.0192, 0, 0.3745], ["Y", "4i", 0.1016, 0, 0.9208], ["Y", "4i", 0.2427, 0, 0.2276], ["Ir", "4i", 0.253, 0, 0.5841], ["Si", "4i", 0.3664, 0, 0.4561], ["Si", "4i", 0.3861, 0, 0.9248], ["Si", "4i", 0.4509, 0, 0.7611]], "relaxed_in": "r²SCAN", "starting_structure": "a calculated one from the Alexandria database"}, "values": {"plasma_frequency_eV": 2.13, "rms_fermi_velocity_1e5_m_per_s": 2.69, "resistivity_times_mean_free_path_1e-16_ohm_m2": 31.0, "lowest_plasma_frequency_eV": 1.89, "highest_plasma_frequency_eV": 2.41, "resistivity_times_mean_free_path_along_best_axis_1e-16_ohm_m2": 24.2, "resistivity_times_mean_free_path_along_worst_axis_1e-16_ohm_m2": 38.9}, "ground_state": {"method": "r²SCAN", "program": "dft", "energy_above_hull_meV_per_atom": 0, "magnetic_order": "none"}, "notes_on_the_results": {"notes": ["The plasma frequency is 2.41 eV at 6° from [10−1], 2.05 at 21° from [101] and 1.89 along b, with a root mean square of 2.13. On their own k-mesh, these sums have 0.48 states per eV and atom at the Fermi level.", "The resistivity times λ is 24.2 × 10⁻¹⁶ Ω m² at 18° from c, 33.7 at 18° from the normal to the bc plane and 38.9 along b, with a harmonic mean of 31.0."]}, "run_times": {"this_property": ["r²SCAN single point with band energies, 5 runs (14 atoms, 180 k-points): from 11 s (bands at 82 k-points) to 27 s (bands at 614 k-points) on 16 vCPUs (AMD EPYC), summing to 1.8 min.", "BoltzTraP2, band interpolation and Boltzmann transport, 3 runs (14 atoms, 8 bands): from 3 s (82 irreducible k-points) to 4 s (216 irreducible k-points) on 4 vCPUs, summing to 10 s.", "Together these used 29 vCPU-minutes."]}}